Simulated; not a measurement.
{"formula": "Ca2IrB", "space_group": "R3m", "property": "one free layer's structure and bands, and the energy to peel it off the crystal", "method": {"name": "r²SCAN+rVV10", "program": "dft", "known_error": "In our tests its exfoliation energies lay within the wide scatter of measurements for three crystals and 35% under the one measurement for a fourth, and of gapless layers only graphene has been compared, whose work function it put 0.3 eV too low."}, "notes": ["Those differ slightly, which adds to the error of any difference between the runs, and can by itself fail a check.", "The layer's values leave out spin–orbit coupling.", "The layer was relaxed with about 14 Å of vacuum between its images, keeping its symmetry, and wasn't tested for distortions or unstable vibrations. Its cell is converged to about 0.3% by its stress, with any steps made between relaxations in fixed cells.", "The space group and the ground state are the bulk crystal's, as are the sizes of the errors in the later notes, though their warnings about the method hold for the layer too."], "caution": "Some of these results are doubtful; see the notes after them.", "values": {"exfoliation_energy_meV_per_Å2": 84.8, "exfoliation_energy_meV_per_atom": 245, "layer_band_gap_eV": 0.0, "layer_states_at_fermi_level_per_eV_per_atom": 0.66, "layer_work_function_eV": 3.73, "layer_magnetic_order": "none", "layer_thickness_between_outermost_nuclei_Å": 4.12, "layer_strain_when_freed_percent": 0.8, "layer_spacing_in_the_crystal_Å": 7.73, "shortest_contact_between_layers_Å": 4.07}, "structure": {"free_layer": {"layer_group_in_its_standard_setting": "p-6m2", "cell": {"a": 3.685, "b": 3.685, "gamma": 120.0}, "columns": ["element", "x", "y", "height_Å"], "atoms": [["Ca", 0.0, 0.0, -2.059], ["Ca", 0.0, 0.0, 2.059], ["Ir", 0.3333, 0.6667, 0.0], ["B", 0.6667, 0.3333, 0.0]], "relaxed_in": "r²SCAN+rVV10"}, "bulk_crystal": {"cell": {"a": 3.654, "c": 23.186}, "sites": [["Ca", "3a", 0, 0, 0], ["Ca", "3a", 0, 0, 0.183], ["Ir", "3a", 0, 0, 0.4247], ["B", "3a", 0, 0, 0.7582]], "relaxed_in": "r²SCAN+rVV10", "starting_structure": "a calculated one from the Alexandria database"}}, "ground_state": {"method": "r²SCAN+rVV10", "program": "dft", "energy_above_hull_meV_per_atom": 34, "magnetic_order": "none"}, "notes_on_the_results": {"notes": ["The shortest contact between the crystal's layers is Ca–Ca, which may be partly a chemical bond, unlike those in the van der Waals crystals of our tests.", "The remaining notes are on the crystal's structure and ground state.", "Another structure of this formula, one from our own calculations in space group P-3m1, lies 34 meV per atom below the crystal."]}, "run_times": {"this_property": ["r²SCAN+rVV10 single point (4 atoms, 2,025 k-points): 44 s on 4 vCPUs (AMD EPYC).", "r²SCAN+rVV10 single point (4 atoms, 2,025 k-points): 26 s on 16 vCPUs (AMD EPYC).", "r²SCAN+rVV10 single point, 4 runs (4 atoms, 225 k-points, cell with vacuum): from 12 s to 47 s (spin-polarised) on 4 vCPUs (AMD EPYC), summing to 2.0 min.", "r²SCAN+rVV10 relaxation in a fixed cell, 3 runs (4 atoms, 225 k-points, cell with vacuum, 4 steps): 36 to 42 s each on 4 vCPUs (AMD EPYC), summing to 1.9 min.", "r²SCAN+rVV10 single point with band energies (4 atoms, 225 k-points, bands at 111 k-points, cell with vacuum): 25 s on 4 vCPUs (AMD EPYC).", "Together these used 27 vCPU-minutes."]}}